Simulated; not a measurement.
{"formula": "Sc2TiAl9", "space_group": "P4/mmm", "property": "electric field gradients and quadrupole couplings", "method": {"name": "r²SCAN", "program": "dft", "known_error": "In our tests on 74 crystals, 83 quadrupole couplings of various elements lay typically 10% from the measured ones, and within 25% four times in five, though small ones can be far off."}, "notes": ["The gradients are for atoms at rest. Vzz is the tensor's principal value of largest size. A coupling is the size of eQVzz/h, for the isotope's tabulated quadrupole moment Q (Stone, IAEA, INDC(NDS)-0833, 2021). A site's number counts its element's sites in the structure's order."], "caution": "Some of these results are doubtful; see the notes after them.", "values": {"sites": {"Sc": {"Vzz_1e21_V_per_m2": 0.49, "asymmetry": 0.0, "isotope": "45Sc", "quadrupole_coupling_size_MHz": 2.59, "highest_NQR_line_MHz": 0.555}, "Ti": {"Vzz_1e21_V_per_m2": -0.91, "asymmetry": 0.0, "isotope": "49Ti", "quadrupole_coupling_size_MHz": 5.46, "highest_NQR_line_MHz": 1.17}, "Al1": {"Vzz_1e21_V_per_m2": 1.62, "asymmetry": 0.0, "Vzz_axis": "along c", "isotope": "27Al", "quadrupole_coupling_size_MHz": 5.74, "highest_NQR_line_MHz": 1.72}, "Al2": {"Vzz_1e21_V_per_m2": 1.83, "asymmetry": 0.0, "Vzz_axis": "at right angles to c", "isotope": "27Al", "quadrupole_coupling_size_MHz": 6.49, "highest_NQR_line_MHz": 1.95}, "Al3": {"Vzz_1e21_V_per_m2": 1.9, "asymmetry": 0.0, "Vzz_axis": "along c", "isotope": "27Al", "quadrupole_coupling_size_MHz": 6.74, "highest_NQR_line_MHz": 2.02}, "Al4": {"Vzz_1e21_V_per_m2": 1.81, "asymmetry": 0.03, "Vzz_axis": "at right angles to c", "isotope": "27Al", "quadrupole_coupling_size_MHz": 6.42, "highest_NQR_line_MHz": 1.93}}}, "structure": {"cell": {"a": 4.046, "c": 12.1}, "sites": [["Sc", "2g", 0, 0, 0.3303], ["Ti", "1a", 0, 0, 0], ["Al", "1c", 0.5, 0.5, 0], ["Al", "2e", 0, 0.5, 0.5], ["Al", "2h", 0.5, 0.5, 0.3305], ["Al", "4i", 0, 0.5, 0.1609]], "relaxed_in": "r²SCAN", "starting_structure": "a calculated one from the Alexandria database"}, "ground_state": {"method": "r²SCAN", "program": "dft", "energy_above_hull_meV_per_atom": 12, "magnetic_order": "none"}, "notes_on_the_results": {"notes": ["By Löwdin's projections, Al2's p orbital along the axis of Vzz holds 0.65 electrons, and the two across it 0.80 each on average; Al3's p orbital along the axis of Vzz holds 0.65 electrons, and the two across it 0.80 each on average; Al4's p orbital along the axis of Vzz holds 0.66 electrons, and the two across it 0.80 each on average. These counts move charge from anions to cations, so they compare only between sites with like neighbours, and to about 0.03 electron. In our tests an imbalance of under 0.2 electron followed the gradient poorly.", "At Sc and Ti, a coarser mesh of k-points may change the gradient by up to a quarter, or by 0.04 × 10²¹ V/m² where it is small."]}, "run_times": {"this_property": ["r²SCAN single point with electric field gradients (12 atoms, 968 k-points): 5 s on 16 vCPUs (AMD EPYC).", "r²SCAN single point with electric field gradients (12 atoms, 432 k-points): 10 s on 4 vCPUs (AMD EPYC).", "r²SCAN single point (12 atoms, 432 k-points): 12 s on 4 vCPUs (AMD EPYC).", "Together these used 2.8 vCPU-minutes."]}}